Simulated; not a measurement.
{"formula": "Cr2Se3", "space_group": "R-3m", "property": "refractive index and optical absorption", "method": {"name": "r²SCAN+rVV10 by independent particles, moved to HSE06's gap, without excitons, local fields, phonons or spin–orbit coupling", "program": "dft", "known_error": "We have no test on magnets, and in our tests on 54 other crystals with direct gaps over 1.2 eV, it missed the refractive index measured below the gap by 3% on average."}, "notes": ["In a magnet one shift for all transitions is crude, and those within an ion's own shell, which colour many such crystals, are missing. Local fields would lower the index and the absorption most for light polarised perpendicular to its layers. In our tests on four layered semiconductors, that index less the one within the layers was 0.2 to 0.6 too high, so a large birefringence may be half the real one, and a small one many times too small or of the wrong sign.", "HSE06 can open a false gap in a magnetic chalcogenide, pnictide or intermetallic compound of V, Cr, Fe, Co or Ni that is really a metal, or make a real gap far too wide: in one of our tests three times the measured one.", "The onsets share the error of HSE06's gap. In our tests on 44 magnetic insulators of 3d metals, HSE06 missed the measured gap, mostly an edge of absorption, by 0.7 eV on average, and was usually too wide.", "Coordinates of k are in the reciprocal axes of the conventional cell.", "The remaining notes are on the crystal's structure and ground state.", "r²SCAN+rVV10 can choose the wrong magnetic order, or give one to a crystal that really has none."], "caution": "The crystal's structure or ground state is in some doubt; see the notes after the results.", "values": {"refractive_index_at_long_wavelengths": 3.52, "electronic_permittivity": 12.4, "refractive_index_at_589_nm": 4.76, "refractive_index_at_589_nm_by_polarisation": {"across c": 5.22, "along c": 3.72}, "birefringence_at_long_wavelengths": 0.145, "birefringence_at_589_nm": 1.508, "abbe_number": null, "onset_of_direct_absorption_at_1_per_μm_eV": 1.33, "onset_above_band_gap_eV": 0.86, "onset_of_direct_absorption_at_10_per_μm_eV": 1.84, "direct_absorption_at_589_nm_per_μm": 28, "efficiency_of_an_ideal_solar_cell_0.5_μm_thick_by_direct_absorption_percent": 6.6}, "structure": {"cell": {"a": 3.602, "c": 27.046}, "sites": [["Cr", "6c", 0, 0, 0.3938], ["Se", "3a", 0, 0, 0], ["Se", "6c", 0, 0, 0.2236]], "relaxed_in": "r²SCAN+rVV10", "starting_structure": "a calculated one from the Alexandria database"}, "ground_state": {"method": "r²SCAN+rVV10", "program": "dft", "energy_above_hull_meV_per_atom": 65, "magnetic_order": "ferromagnetic", "kind_of_order_is_decided_in_this_method": false}, "notes_on_the_results": {"notes": ["Every transition is moved up by 0.64 eV, which makes the least direct gap 1.33 eV, as in HSE06. The band gap in HSE06 is 0.48 eV, and without phonons nothing is absorbed between the two.", "The transition across r²SCAN+rVV10's least direct gap, at a point near k = (0.17, 0.17, 0), is weak: its Kane energy 2|p|²/m is 0.74 eV, as a mean over polarisations (0.36 across c and 1.5 along c). The first transition at that point whose mean Kane energy is 1 eV or more lies 0.95 eV higher.", "The polarisations' onsets lie close together: their spread, from where one reaches 1 per μm to where all do, is 0.03 eV.", "Up to 8 eV, the mean ε₂, smoothed by 0.1 eV, has peaks of 15 at 2.3 eV and 11 at 4.7 eV.", "Light of 589 nm lies above the direct gap, so the index there is the real part of a complex one, which we haven't tested and which can change fast with the wavelength. The mean index doesn't rise from 656 nm to 486, where it is 4.38 and 3.71, so it has no Abbe number.", "Sunlight (AM1.5G) offers 66.8 mA/cm² above the band gap of 0.48 eV, of which a film 500 nm thick on a mirror, with no reflection at its front, absorbs 34.9 by direct transitions. With only the radiative loss of a perfect absorber with that gap, a film's efficiency would be 6.6%. With so indirect a gap a real film also absorbs with a phonon's help, as silicon does, and could be far more efficient.", "The remaining notes are on the crystal's structure and ground state.", "The crystal lies 65 meV per atom above another structure of this formula, a measured one (COD 1527062) in space group R-3.", "The magnetic order is undecided, since the lowest states are too close to rank with confidence.", "The gap depends on the order: in r²SCAN+rVV10 and on the same k-points, another state, with opposed spins and no net moment, has a gap of 0.55 eV.", "Calculated moments can open a gap as narrow as this crystal's in one that is really a metal, as r²SCAN's do in TaSe₂, though a real gap may also be wider."]}, "run_times": {"this_property": ["HSE06 single point with band energies, 2 runs (5 atoms, 100 k-points, bands at 4 k-points, spin-polarised): 17 to 53 s each on 16 vCPUs.", "PBEsol+U single point, 6 runs (5 atoms, 32 k-points, spin-polarised): 7 to 12 s each on 4 vCPUs (Intel Xeon), summing to 60 s.", "PBEsol+U search for the lowest filling of the orbitals (5 atoms, 32 k-points, spin-polarised, light settings): 22 s on 4 vCPUs (Intel Xeon).", "r²SCAN+rVV10 single point with independent-particle optics (5 atoms, 400 k-points, 72 bands, k·p interpolation between the k-points, spin-polarised): 79 s on 4 vCPUs (Intel Xeon).", "r²SCAN+rVV10 single point with independent-particle optics (5 atoms, 400 k-points, 1 k-point for the optics, 18 empty bands, spin-polarised): 64 s on 4 vCPUs (Intel Xeon).", "Together these used 34 vCPU-minutes."]}}